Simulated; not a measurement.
{"fragment": "TiF4", "formula": "TiF4", "covered_by": "Si*, 12 in the cell, or 8.8 a nm²", "face": "C54-TiSi₂(111)", "about": "Part of a network of reactions for the thermal atomic layer deposition of TiSi2 on itself. The slab was cut from the crystal at rev-vdW-DF2's lattice (a = 4.805, b = 8.267, c = 8.541 Å), and is 6.9 Å thick, with its lowest 42% of atoms held and Si outermost. In rev-vdW-DF2 it had the lowest surface energy of 26 endings of 9 low-index faces that aren't polar, each in its smallest cell, at chemical potentials midway between those of the film's equilibria with its two neighbouring solids. In rev-vdW-DF2's tests of this slab with Cl, CO and an adatom, a finer k-mesh than the energies' moved an energy of adsorption by up to 0.01 eV (1.1%), a wider cell (where the site was the same) by 0.006 eV (0.5%), and more held layers by 0.04 eV (3.5%), where the percentages are of those energies' mean size. The film is taken to be this form of the crystal, though it may grow in another, or be amorphous.", "method": "Plane-wave PAW DFT in our DFT code. rev-vdW-DF2 made the structures and vibrations, from starts that learned potentials proposed, and r²SCAN+rVV10, optB88-vdW and RPBE are single points on those structures. optB88-vdW is close kin to rev-vdW-DF2, so their agreement shows little. RPBE has no dispersion, so it binds large fragments too weakly, to the slab and to each other. A star marks what is adsorbed. Energies are electronic, with no zero-point energy unless they say so. PET-MAD ran with D3 dispersion. The slab is Ti24Si48, with its lowest 30 atoms held, in a cell of 1.36 nm² by 25 Å, with a dipole correction. Its k-mesh is 2×2 shifted for structures and 3×3 for energies, which are extrapolated from a Gaussian smearing of 0.2 eV. Each energy had a search for lower electronic states. rev-vdW-DF2's also tested for a magnet, and the other methods have spin only where it found one. In a bond or a structure the slab's atoms are marked (s) and the layer's (l), and z is from the slab's highest atom under the layer alone. Atoms count as bonded within 1.22 times the sum of their covalent radii plus 0.1 Å, and hollows of different stacking aren't told apart. Wavenumbers are with the slab held still, so by the reduced mass the stretch of a bond to one of its atoms is too low, by up to about half where that atom is much the lighter. The layer is held still too, so the stretch of a heavy atom's bond to one of its light atoms can be several times too low. The layer serves as the surface. Its atoms stay near their places in the lowest arrangement found in which all touch the slab, and none of the slab's moves by over about 1.8 Å. Each energy is taken against that layer alone. Whatever the equation names is added to the whole layer. Whether such a layer would form, or last at a process's temperature, isn't tested here.", "the_layer_alone_in_rev-vdW-DF2": {"copies_by_their_bonds": {"Si to 4 Si and 2 Ti": 6, "Si to 2 Si and 1 Ti": 6}, "contacts_of_bonding_length_between_copies": {"Si–Si": 12}, "it_rebuilds_the_face": "It moves atoms of the slab by up to about 1.2 Å."}, "known_errors": ["Against 9 binding energies of H, O and small molecules on Ru, Rh and Ir, derived from measurements, the mean absolute error was 0.33 eV (29% of the mean size) in rev-vdW-DF2, 0.49 (43%) in r²SCAN+rVV10, 0.33 (29%) in optB88-vdW and 0.29 (25%) in RPBE. In rev-vdW-DF2, all of them were too strong. RPBE's error is mostly that of NH₃ and two alkanes, which it binds too weakly or not at all. In rev-vdW-DF2, 7 differences between them of over 0.2 eV (0.61 on average) were 25% off, and 100% had the right sign. So rev-vdW-DF2 missed our pass mark (0.2 eV and 25%, with differences under 50% off and 85% right in sign). Trends between faces are barely tested. No measured case had a halogen, a precursor or a large ligand, or was on Mo or a compound.", "In all 26 whole reactions that were checked against tabulated enthalpies (of metal halides, carbonyls and RuO₄), all four methods put the way from the gaseous precursor to the film too far uphill, by a mean 1.6 to 1.9 eV a molecule (47% to 57% of the mean size). Their spread doesn't show this error, and how it's shared among the steps is unknown.", "That check is of clean faces. Among spectators only two values were checked, water's binding among O on Ru and CO's barrier to burning among O on Rh (with 0.44 of a layer, against the measured 0.5), and the mean absolute error was 0.18 eV (20% of the mean size) in rev-vdW-DF2, 0.33 (37%) in r²SCAN+rVV10, 0.18 (21%) in optB88-vdW and 0.27 (30%) in RPBE. These are too few for a pass.", "A lower arrangement may exist. A fragment that is no step's reactant has seldom had such a start.", "Of 161 random states and tops on covered faces, a search twice as long from another seed found one lower by over 0.1 eV for 29 (18%), by 1.12 eV at most, and only a higher one for 25. It found one for 1 of the 2 that had none.", "In 14 random cases with no spin in the narrower cells, VASP's r²SCAN+rVV10 gave the saddles' heights over their two ends within 0.008 eV of this program's on average (1.0% of their mean size), and 0.04 eV at worst."], "search": "The learned potential PET-MAD relaxed 112 starts, and then 96 changes to the lowest. The starts brought the free molecule down onto the layer, so a lower form may lie behind a barrier. Another learned potential relaxed the lowest again, with more starts. DFT relaxed 5 of the proposed structures.", "reaction": "TiF4(g) → TiF4*", "its_energy_eV": {"covered": {"rev-vdW-DF2": -0.26, "r²SCAN+rVV10": -0.33, "optB88-vdW": -0.36, "RPBE": 0.14, "range": "0.50 eV, 183% of their mean size (0.10 eV without RPBE)", "signs": "differ, but only by RPBE's"}, "clean": {"rev-vdW-DF2": -0.22, "r²SCAN+rVV10": -0.28, "optB88-vdW": -0.31, "RPBE": 0.09}}, "rise_from_the_clean_face_eV": {"rev-vdW-DF2": -0.04, "r²SCAN+rVV10": -0.05, "optB88-vdW": -0.05, "RPBE": 0.04, "range": "0.09 eV, of values near zero (0.01 eV without RPBE)", "signs": "differ, but only by RPBE's"}, "in_rev-vdW-DF2": {"bonded": "no bond to the slab", "bonded_on_the_clean_face": "no bond to the slab", "bonds_to_the_slab_Å": "none, and the nearest contact is 3.25 Å", "own_bonds_Å": {"Ti1–F2": 1.78, "Ti1–F3": 1.77, "Ti1–F4": 1.77, "Ti1–F5": 1.76}, "bader_charge_e": -0.12, "bader_charges_e": {"Ti1": 2.31, "F2": -0.64, "F3": -0.61, "F4": -0.61, "F5": -0.58}, "work_function_eV": {"the_layer_alone": 5.03, "with_it": 5.37}, "wavenumbers_cm-1": "9 13 24 32 65 70 175 175 196 216 217 650 735 737 752", "structure_Å": "Ti1 0.00 0.00 4.12; F2 -1.22 0.73 3.06; F3 0.16 -1.75 3.95; F4 1.53 0.89 4.18; F5 -0.68 0.20 5.73"}, "run_times": ["a search for a fragment's layers with the learned potential PET-MAD (102 atoms): 2,171 s on 16 vCPUs (AMD EPYC).", "anneals by molecular dynamics, and relaxations with a learned potential, and not DFT (84 atoms): 143 s on one shared H100.", "relaxations with a learned potential, and not DFT, 2 runs (84 to 89 atoms): 1 to 13 s each on one shared H100.", "rev-vdW-DF2 relaxation of a slab in our DFT code, 7 runs (84 to 89 atoms): 62 to 355 s each on 16 vCPUs (AMD EPYC, Intel Xeon).", "rev-vdW-DF2 single point on a slab in our DFT code, with a search for lower electronic states, 4 runs (84 to 89 atoms): 19 to 707 s each on 16 vCPUs (AMD EPYC, Intel Xeon).", "a search for a fragment's poses with the learned potential PET-MAD (89 atoms): 668 s on 16 vCPUs (AMD EPYC).", "r²SCAN+rVV10 single point on a slab in our DFT code, with a search for lower electronic states, 2 runs (84 to 89 atoms): 125 to 139 s each on 16 vCPUs (AMD EPYC).", "optB88-vdW single point on a slab in our DFT code, with a search for lower electronic states, 2 runs (84 to 89 atoms): 71 to 86 s each on 16 vCPUs (Intel Xeon).", "RPBE single point on a slab in our DFT code, with a search for lower electronic states, 2 runs (84 to 89 atoms): 68 to 77 s each on 16 vCPUs (Intel Xeon).", "rev-vdW-DF2 force constants of an adsorbate by finite differences in our DFT code (89 atoms): 1,429 s on 16 vCPUs (Intel Xeon)."]}